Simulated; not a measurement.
{"formula": "Ca3MgFe2(CO3)6", "space_group": "P-1", "property": "infrared spectrum", "method": {"name": "r²SCAN+U (U = 2.5 eV on Fe), from the harmonic vibrations at Γ and the Born charges, with those charges from Berry phases, and with the electronic permittivity in HSE06", "program": "dft", "known_error": "In our tests of r²SCAN on 200 measured infrared and Raman lines of 41 crystals, half of the frequencies were within 1.6% and nine in ten within 7%, soft ones worst, but no intensity was compared with a measurement; none of those tests was on a magnet."}, "notes": ["In our tests HSE06's electronic permittivity was 5% below the measured one in MnO, and 7 to 25% below PBEsol+U's in four oxides.", "By symmetry, the optical modes are 42Ag, seen in Raman spectra alone; and 45Au, seen in infrared spectra alone.", "Only a few kinds of bond are examined in naming a mode's motion, so it may also stretch others.", "The lines are at their harmonic, transverse frequencies. Stability away from Γ wasn't calculated. Intensities are areas, averaged over directions and for a mole of the formula as it's written. A relative one has the largest as 100, and is null where symmetry forbids the line. Only the main shares of the kinetic energy are given.", "The remaining notes are on the crystal's structure and ground state.", "In our tests on oxides, the gap in r²SCAN with a U missed measured ones by 0.5 eV on average, and was about as often too wide as too narrow.", "r²SCAN+U can choose the wrong magnetic order, or give one to a crystal that really has none.", "With a U, an order of the d orbitals can distort a crystal far more than it really does."], "caution": "Some of these results are doubtful; see the notes after them.", "values": {"infrared_active_lines": 45, "strongest_line_cm-1": 1427, "its_intensity_km_per_mol": 8537, "total_intensity_km_per_mol": 23063, "highest_polar_longitudinal_frequency_cm-1": 1586, "lines": [{"frequency_cm-1": 70, "symmetry": "Ag", "relative_intensity": null, "raman_active": true, "kinetic_energy": "O 46%, Fe 28%", "motion": "shifts CO₃ groups"}, {"frequency_cm-1": 71, "symmetry": "Ag", "relative_intensity": null, "raman_active": true, "kinetic_energy": "O 46%, Fe 29%", "motion": "shifts CO₃ groups"}, {"frequency_cm-1": 72, "symmetry": "Au", "relative_intensity": 0, "raman_active": false, "kinetic_energy": "O 53%, Ca 19%", "motion": "shifts CO₃ groups"}, {"frequency_cm-1": 74, "symmetry": "Au", "relative_intensity": 0, "raman_active": false, "kinetic_energy": "O 53%, Ca 18%", "motion": "shifts CO₃ groups"}, {"frequency_cm-1": 115, "symmetry": "Ag", "relative_intensity": null, "raman_active": true, "kinetic_energy": "O 43%, Fe 32%"}, {"frequency_cm-1": 120, "symmetry": "Au", "relative_intensity": 0, "raman_active": false, "kinetic_energy": "O 53%", "motion": "shifts CO₃ groups"}, {"frequency_cm-1": 125, "symmetry": "Au", "relative_intensity": 0, "raman_active": false, "kinetic_energy": "O 59%, Ca 25%"}, {"frequency_cm-1": 128, "symmetry": "Ag", "relative_intensity": null, "raman_active": true, "kinetic_energy": "O 52%, Ca 32%"}, {"frequency_cm-1": 133, "symmetry": "Ag", "relative_intensity": null, "raman_active": true, "kinetic_energy": "O 51%, Ca 31%"}, {"frequency_cm-1": 134, "symmetry": "Au", "relative_intensity": 0, "raman_active": false, "kinetic_energy": "O 55%, Ca 29%"}, {"frequency_cm-1": 138, "symmetry": "Au", "relative_intensity": 2, "raman_active": false, "kinetic_energy": "O 67%, Ca 24%"}, {"frequency_cm-1": 142, "symmetry": "Au", "relative_intensity": 3, "raman_active": false, "kinetic_energy": "O 67%, Ca 22%"}, {"frequency_cm-1": 150, "symmetry": "Au", "relative_intensity": 4, "raman_active": false, "kinetic_energy": "O 66%, Ca 23%"}, {"frequency_cm-1": 160, "symmetry": "Au", "relative_intensity": 0, "raman_active": false, "kinetic_energy": "O 74%, Ca 20%"}, {"frequency_cm-1": 161, "symmetry": "Ag", "relative_intensity": null, "raman_active": true, "kinetic_energy": "O 80%", "motion": "shifts CO₃ groups"}, {"frequency_cm-1": 172, "symmetry": "Au", "relative_intensity": 0, "raman_active": false, "kinetic_energy": "O 72%, Ca 22%"}, {"frequency_cm-1": 172, "symmetry": "Ag", "relative_intensity": null, "raman_active": true, "kinetic_energy": "O 77%"}, {"frequency_cm-1": 176, "symmetry": "Ag", "relative_intensity": null, "raman_active": true, "kinetic_energy": "O 79%", "motion": "shifts CO₃ groups"}, {"frequency_cm-1": 181, "symmetry": "Ag", "relative_intensity": null, "raman_active": true, "kinetic_energy": "O 80%", "motion": "shifts CO₃ groups"}, {"frequency_cm-1": 195, "symmetry": "Ag", "relative_intensity": null, "raman_active": true, "kinetic_energy": "O 80%", "motion": "turns CO₃ groups"}, {"frequency_cm-1": 200, "symmetry": "Au", "relative_intensity": 0, "raman_active": false, "kinetic_energy": "O 86%", "motion": "turns CO₃ groups"}, {"frequency_cm-1": 204, "symmetry": "Ag", "relative_intensity": null, "raman_active": true, "kinetic_energy": "O 65%, Fe 21%"}, {"frequency_cm-1": 206, "symmetry": "Au", "relative_intensity": 0, "raman_active": false, "kinetic_energy": "O 63%, Ca 21%"}, {"frequency_cm-1": 208, "symmetry": "Ag", "relative_intensity": null, "raman_active": true, "kinetic_energy": "O 59%, Fe 20%, Ca 15%"}, {"frequency_cm-1": 211, "symmetry": "Au", "relative_intensity": 1, "raman_active": false, "kinetic_energy": "Fe 39%, O 32%, Ca 28%"}, {"frequency_cm-1": 215, "symmetry": "Ag", "relative_intensity": null, "raman_active": true, "kinetic_energy": "O 51%, Fe 36%"}, {"frequency_cm-1": 217, "symmetry": "Au", "relative_intensity": 2, "raman_active": false, "kinetic_energy": "Fe 44%, O 27%, Ca 27%"}, {"frequency_cm-1": 223, "symmetry": "Ag", "relative_intensity": null, "raman_active": true, "kinetic_energy": "O 90%", "motion": "turns CO₃ groups"}, {"frequency_cm-1": 230, "symmetry": "Ag", "relative_intensity": null, "raman_active": true, "kinetic_energy": "O 35%, Ca 32%, Fe 31%"}, {"frequency_cm-1": 248, "symmetry": "Au", "relative_intensity": 0, "raman_active": false, "kinetic_energy": "Ca 33%, Fe 33%, O 31%"}, {"frequency_cm-1": 258, "symmetry": "Au", "relative_intensity": 1, "raman_active": false, "kinetic_energy": "O 59%, Mg 22%, Ca 19%", "motion": "turns CO₃ groups"}, {"frequency_cm-1": 261, "symmetry": "Au", "relative_intensity": 1, "raman_active": false, "kinetic_energy": "O 59%, Mg 22%, Ca 18%", "motion": "turns CO₃ groups"}, {"frequency_cm-1": 281, "symmetry": "Ag", "relative_intensity": null, "raman_active": true, "kinetic_energy": "O 87%", "motion": "turns CO₃ groups"}, {"frequency_cm-1": 283, "symmetry": "Au", "relative_intensity": 0, "raman_active": false, "kinetic_energy": "O 68%, Ca 27%"}, {"frequency_cm-1": 294, "symmetry": "Au", "relative_intensity": 2, "raman_active": false, "kinetic_energy": "O 37%, Ca 35%"}, {"frequency_cm-1": 296, "symmetry": "Ag", "relative_intensity": null, "raman_active": true, "kinetic_energy": "O 75%, Ca 19%", "motion": "turns CO₃ groups"}, {"frequency_cm-1": 297, "symmetry": "Au", "relative_intensity": 2, "raman_active": false, "kinetic_energy": "O 74%, Ca 19%", "motion": "turns CO₃ groups"}, {"frequency_cm-1": 298, "symmetry": "Ag", "relative_intensity": null, "raman_active": true, "kinetic_energy": "O 77%, Fe 15%", "motion": "turns CO₃ groups"}, {"frequency_cm-1": 300, "symmetry": "Au", "relative_intensity": 7, "raman_active": false, "kinetic_energy": "O 56%, Ca 24%"}, {"frequency_cm-1": 301, "symmetry": "Ag", "relative_intensity": null, "raman_active": true, "kinetic_energy": "O 90%", "motion": "turns CO₃ groups"}, {"frequency_cm-1": 303, "symmetry": "Ag", "relative_intensity": null, "raman_active": true, "kinetic_energy": "O 84%", "motion": "turns CO₃ groups"}, {"frequency_cm-1": 317, "symmetry": "Ag", "relative_intensity": null, "raman_active": true, "kinetic_energy": "O 75%, Fe 17%", "motion": "turns CO₃ groups"}, {"frequency_cm-1": 318, "symmetry": "Au", "relative_intensity": 9, "raman_active": false, "kinetic_energy": "O 62%, Ca 18%", "motion": "stretches Fe–O"}, {"frequency_cm-1": 333, "symmetry": "Au", "relative_intensity": 10, "raman_active": false, "kinetic_energy": "O 61%", "motion": "stretches Fe–O"}, {"frequency_cm-1": 351, "symmetry": "Ag", "relative_intensity": null, "raman_active": true, "kinetic_energy": "O 80%, C 16%", "motion": "shifts CO₃ groups"}, {"frequency_cm-1": 352, "symmetry": "Au", "relative_intensity": 5, "raman_active": false, "kinetic_energy": "Mg 60%, O 36%", "motion": "stretches Mg–O"}, {"frequency_cm-1": 359, "symmetry": "Au", "relative_intensity": 5, "raman_active": false, "kinetic_energy": "Mg 61%, O 35%", "motion": "stretches Mg–O"}, {"frequency_cm-1": 368, "symmetry": "Ag", "relative_intensity": null, "raman_active": true, "kinetic_energy": "O 65%, Fe 19%", "motion": "stretches Fe–O"}, {"frequency_cm-1": 395, "symmetry": "Au", "relative_intensity": 0, "raman_active": false, "kinetic_energy": "O 49%, Ca 25%"}, {"frequency_cm-1": 403, "symmetry": "Ag", "relative_intensity": null, "raman_active": true, "kinetic_energy": "O 47%, Ca 33%"}, {"frequency_cm-1": 428, "symmetry": "Au", "relative_intensity": 0, "raman_active": false, "kinetic_energy": "Mg 45%, O 29%", "motion": "stretches Mg–O"}, {"frequency_cm-1": 691, "symmetry": "Au", "relative_intensity": 0, "raman_active": false, "kinetic_energy": "O 94%", "motion": "bends CO₃ groups"}, {"frequency_cm-1": 691, "symmetry": "Ag", "relative_intensity": null, "raman_active": true, "kinetic_energy": "O 94%", "motion": "bends CO₃ groups"}, {"frequency_cm-1": 714, "symmetry": "Ag", "relative_intensity": null, "raman_active": true, "kinetic_energy": "O 93%", "motion": "bends CO₃ groups"}, {"frequency_cm-1": 714, "symmetry": "Au", "relative_intensity": 0, "raman_active": false, "kinetic_energy": "O 93%", "motion": "bends CO₃ groups"}, {"frequency_cm-1": 717, "symmetry": "Ag", "relative_intensity": null, "raman_active": true, "kinetic_energy": "O 92%", "motion": "bends CO₃ groups"}, {"frequency_cm-1": 717, "symmetry": "Au", "relative_intensity": 0, "raman_active": false, "kinetic_energy": "O 92%", "motion": "bends CO₃ groups"}, {"frequency_cm-1": 720, "symmetry": "Ag", "relative_intensity": null, "raman_active": true, "kinetic_energy": "O 93%", "motion": "bends CO₃ groups"}, {"frequency_cm-1": 723, "symmetry": "Ag", "relative_intensity": null, "raman_active": true, "kinetic_energy": "O 93%", "motion": "bends CO₃ groups"}, {"frequency_cm-1": 723, "symmetry": "Au", "relative_intensity": 0, "raman_active": false, "kinetic_energy": "O 91%", "motion": "bends CO₃ groups"}, {"frequency_cm-1": 723, "symmetry": "Au", "relative_intensity": 0, "raman_active": false, "kinetic_energy": "O 92%", "motion": "bends CO₃ groups"}, {"frequency_cm-1": 724, "symmetry": "Ag", "relative_intensity": null, "raman_active": true, "kinetic_energy": "O 92%", "motion": "bends CO₃ groups"}, {"frequency_cm-1": 726, "symmetry": "Au", "relative_intensity": 0, "raman_active": false, "kinetic_energy": "O 92%", "motion": "bends CO₃ groups"}, {"frequency_cm-1": 855, "symmetry": "Au", "relative_intensity": 5, "raman_active": false, "kinetic_energy": "C 78%, O 22%", "motion": "bends CO₃ groups"}, {"frequency_cm-1": 861, "symmetry": "Ag", "relative_intensity": null, "raman_active": true, "kinetic_energy": "C 75%, O 24%", "motion": "bends CO₃ groups"}, {"frequency_cm-1": 864, "symmetry": "Au", "relative_intensity": 0, "raman_active": false, "kinetic_energy": "C 75%, O 25%", "motion": "bends CO₃ groups"}, {"frequency_cm-1": 866, "symmetry": "Ag", "relative_intensity": null, "raman_active": true, "kinetic_energy": "C 75%, O 25%", "motion": "bends CO₃ groups"}, {"frequency_cm-1": 874, "symmetry": "Ag", "relative_intensity": null, "raman_active": true, "kinetic_energy": "C 75%, O 25%", "motion": "bends CO₃ groups"}, {"frequency_cm-1": 878, "symmetry": "Au", "relative_intensity": 0, "raman_active": false, "kinetic_energy": "C 74%, O 25%", "motion": "bends CO₃ groups"}, {"frequency_cm-1": 1094, "symmetry": "Au", "relative_intensity": 0, "raman_active": false, "kinetic_energy": "O 100%", "motion": "stretches C–O symmetrically"}, {"frequency_cm-1": 1094, "symmetry": "Ag", "relative_intensity": null, "raman_active": true, "kinetic_energy": "O 100%", "motion": "stretches C–O symmetrically"}, {"frequency_cm-1": 1095, "symmetry": "Au", "relative_intensity": 0, "raman_active": false, "kinetic_energy": "O 100%", "motion": "stretches C–O symmetrically"}, {"frequency_cm-1": 1095, "symmetry": "Ag", "relative_intensity": null, "raman_active": true, "kinetic_energy": "O 100%", "motion": "stretches C–O symmetrically"}, {"frequency_cm-1": 1104, "symmetry": "Ag", "relative_intensity": null, "raman_active": true, "kinetic_energy": "O 100%", "motion": "stretches C–O symmetrically"}, {"frequency_cm-1": 1104, "symmetry": "Au", "relative_intensity": 0, "raman_active": false, "kinetic_energy": "O 100%", "motion": "stretches C–O symmetrically"}, {"frequency_cm-1": 1387, "symmetry": "Au", "relative_intensity": 3, "raman_active": false, "kinetic_energy": "C 75%, O 25%", "motion": "stretches C–O antisymmetrically"}, {"frequency_cm-1": 1393, "symmetry": "Ag", "relative_intensity": null, "raman_active": true, "kinetic_energy": "C 75%, O 25%", "motion": "stretches C–O antisymmetrically"}, {"frequency_cm-1": 1398, "symmetry": "Au", "relative_intensity": 82, "raman_active": false, "kinetic_energy": "C 74%, O 26%", "motion": "stretches C–O antisymmetrically"}, {"frequency_cm-1": 1408, "symmetry": "Ag", "relative_intensity": null, "raman_active": true, "kinetic_energy": "C 74%, O 26%", "motion": "stretches C–O antisymmetrically"}, {"frequency_cm-1": 1427, "symmetry": "Au", "relative_intensity": 100, "raman_active": false, "kinetic_energy": "C 73%, O 27%", "motion": "stretches C–O antisymmetrically"}, {"frequency_cm-1": 1427, "symmetry": "Ag", "relative_intensity": null, "raman_active": true, "kinetic_energy": "C 74%, O 26%", "motion": "stretches C–O antisymmetrically"}, {"frequency_cm-1": 1427, "symmetry": "Au", "relative_intensity": 3, "raman_active": false, "kinetic_energy": "C 74%, O 26%", "motion": "stretches C–O antisymmetrically"}, {"frequency_cm-1": 1442, "symmetry": "Ag", "relative_intensity": null, "raman_active": true, "kinetic_energy": "C 74%, O 26%", "motion": "stretches C–O antisymmetrically"}, {"frequency_cm-1": 1442, "symmetry": "Au", "relative_intensity": 16, "raman_active": false, "kinetic_energy": "C 74%, O 26%", "motion": "stretches C–O antisymmetrically"}, {"frequency_cm-1": 1447, "symmetry": "Ag", "relative_intensity": null, "raman_active": true, "kinetic_energy": "C 74%, O 26%", "motion": "stretches C–O antisymmetrically"}, {"frequency_cm-1": 1449, "symmetry": "Ag", "relative_intensity": null, "raman_active": true, "kinetic_energy": "C 74%, O 26%", "motion": "stretches C–O antisymmetrically"}, {"frequency_cm-1": 1449, "symmetry": "Au", "relative_intensity": 0, "raman_active": false, "kinetic_energy": "C 74%, O 26%", "motion": "stretches C–O antisymmetrically"}]}, "structure": {"cell": {"a": 4.811, "b": 4.83, "c": 16.095, "alpha": 90.37, "beta": 90.38, "gamma": 119.43}, "sites": [["Ca", "1a", 0, 0, 0], ["Ca", "2i", 0.3283, 0.6633, 0.3364], ["Mg", "1b", 0, 0, 0.5], ["Fe", "2i", 0.3361, 0.6682, 0.832], ["C", "2i", 0.0057, 0.0015, 0.7542], ["C", "2i", 0.3341, 0.6657, 0.09], ["C", "2i", 0.3366, 0.6687, 0.575], ["O", "2i", 0.0298, 0.7467, 0.7545], ["O", "2i", 0.0571, 0.6423, 0.0884], ["O", "2i", 0.0923, 0.3882, 0.5762], ["O", "2i", 0.2592, 0.275, 0.7527], ["O", "2i", 0.2705, 0.0201, 0.2477], ["O", "2i", 0.2988, 0.9143, 0.5762], ["O", "2i", 0.3603, 0.412, 0.09], ["O", "2i", 0.3804, 0.2955, 0.4242], ["O", "2i", 0.4136, 0.0601, 0.9115]], "relaxed_in": "r²SCAN+U (U = 2.5 eV on Fe)", "starting_structure": "a calculated one from the Materials Project"}, "ground_state": {"method": "r²SCAN+U", "program": "dft", "energy_above_hull_meV_per_atom": 1, "magnetic_order": "antiferromagnetic"}, "notes_on_the_results": {"notes": ["The second strongest line, at 1398 cm⁻¹, is 82% as strong as the strongest, so a small error could make them change places.", "The Born charges, as means over directions and each element's atoms, are 2.49 for Ca, 2.30 for Mg, 2.37 for Fe, 2.30 for C and −1.57 for O. A line's dipole needn't follow from the mean Born charges, since their principal values run from 0.32 to 3.37 for C and from −2.70 to −0.74 for O.", "The remaining notes are on the crystal's structure and ground state.", "The crystal's relaxation began in space group P-3 with 30 atoms in the primitive cell, and didn't keep that symmetry."]}, "run_times": {"this_property": ["r²SCAN+U finite-difference Γ-point phonons with their ground state (60 atoms, 20 k-points, spin-polarised): 79 min on 16 vCPUs (AMD EPYC).", "r²SCAN+U single point with Berry-phase polarisation, 91 runs (60 atoms, 30 k-points, spin-polarised): 47 s to 5.0 min each on 16 vCPUs, summing to 3.0 h.", "HSE06 single point (60 atoms, 6 k-points, spin-polarised): 23 min on 16 vCPUs (AMD EPYC).", "HSE06 DFPT permittivity and Born charges with their ground state (60 atoms, 6 k-points, further k-points of its own for the field's response, spin-polarised): 13 min on 32 vCPUs (AMD EPYC).", "Together these used 82 vCPU-hours."]}}